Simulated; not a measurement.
{"series": "Permittivity and gap: perovskite SrTiO₃ with n times 1 In for Ti and 1 Ta for Ti, in the lowest arrangement found, stress-free", "what_changes": "the share", "about": "These values are gathered from the members' own records, and the series may have further members that aren't given here. A pair of members is compared in the methods that have both. The methods disagree on it if two put it in opposite orders, each by more than any stated margin, and it's otherwise too close to tell if one is within that margin. Signs are counted likewise. A percentage is null where the mean size is within the margin. Agreement between methods doesn't show that they're right.", "quantities": [{"quantity": "1000 over the mean static permittivity", "methods_and_checks": [{"for": ["n = 0"], "about": "DFT in VASP at 0 K, in small ordered cells, from structures that the learned potential PET-MAD proposed. Each functional has its own relaxations. A ferroelectric cell's permittivity is that of one frozen domain. So a dopant or strain that makes it more polar can lower it here, and yet raise it at room temperature, by bringing the Curie point nearer. No such permittivity has a check against measurements. Of the checks against measurements that bear on such cells, r²SCAN+rVV10 passed 2 and missed 2, as the members' records say. Undoped SrTiO₃ is slightly ferroelectric here in r²SCAN+rVV10 and PBEsol, but not in the LDA, so a change that undoes this can raise its permittivity. The real crystal isn't polar even when cold, because of its ions' quantum motion, which is left out here."}, {"for": ["n = 1 in 8 formula units, Sr₈Ti₆InTaO₂₄", "n = 1 in 4 formula units, Sr₄Ti₂InTaO₁₂"], "about": "DFT in VASP at 0 K, in small ordered cells, from structures that the learned potential PET-MAD proposed. Each functional has its own relaxations. A ferroelectric cell's permittivity is that of one frozen domain. So a dopant or strain that makes it more polar can lower it here, and yet raise it at room temperature, by bringing the Curie point nearer. No such permittivity has a check against measurements. Of the checks against measurements that bear on such cells, r²SCAN+rVV10 passed 2 and missed 3, as the members' records say. It missed the check of changes with doping and alloying. A doped cell is one arrangement in one shape of cell, either of which can decide the sign of a change. Undoped SrTiO₃ is slightly ferroelectric here in r²SCAN+rVV10 and PBEsol, but not in the LDA, so a change that undoes this can raise its permittivity. The real crystal isn't polar even when cold, because of its ions' quantum motion, which is left out here."}], "members": [{"member": "n = 0", "note": "By formal charges, its ions' shifts give a polarisation in µC/cm² of 8.6 in r²SCAN+rVV10, 13.5 in PBEsol and 0 in the LDA. Its own record lists a doubt.", "r²SCAN+rVV10": 1.5, "PBEsol": 3.1, "LDA": 1.5}, {"member": "n = 1 in 8 formula units, Sr₈Ti₆InTaO₂₄", "note": "As the cell repeats, its added Ta and In atoms form endless rows of sites under 4 Å apart. Its own record lists a doubt.", "r²SCAN+rVV10": 5.8, "PBEsol": 6.4}, {"member": "n = 1 in 4 formula units, Sr₄Ti₂InTaO₁₂", "note": "As the cell repeats, its added In and Ta atoms form endless sheets of sites under 4 Å apart. By formal charges, its ions' shifts give a polarisation in µC/cm² of 10.1 in r²SCAN+rVV10, 12.6 in PBEsol and 6.7 in the LDA. Its own record lists a doubt.", "r²SCAN+rVV10": 14.8, "PBEsol": 15.7}]}, {"quantity": "the permittivity between fields of ±1 MV/cm along the most polarisable axis", "methods_and_checks": [{"for": ["n = 0"], "about": "DFT in VASP at 0 K, in small ordered cells, from structures that the learned potential PET-MAD proposed. Each functional has its own relaxations. Of the checks against measurements that bear on such cells, r²SCAN+rVV10 passed none and missed 1, as the members' records say."}, {"for": ["n = 1 in 8 formula units, Sr₈Ti₆InTaO₂₄", "n = 1 in 4 formula units, Sr₄Ti₂InTaO₁₂"], "about": "DFT in VASP at 0 K, in small ordered cells, from structures that the learned potential PET-MAD proposed. Each functional has its own relaxations. Of the checks against measurements that bear on such cells, r²SCAN+rVV10 passed none and missed 1, as the members' records say. A doped cell is one arrangement in one shape of cell, either of which can decide the sign of a change."}], "members": [{"member": "n = 0", "note": "The field switches it in r²SCAN+rVV10 and PBEsol. Its own record lists a doubt.", "r²SCAN+rVV10": 239.0, "PBEsol": 267.0, "LDA": 195.0}, {"member": "n = 1 in 8 formula units, Sr₈Ti₆InTaO₂₄", "note": "As the cell repeats, its added Ta and In atoms form endless rows of sites under 4 Å apart. The field switches it in r²SCAN+rVV10 and PBEsol. Its own record lists a doubt.", "r²SCAN+rVV10": 163.0, "PBEsol": 182.0}, {"member": "n = 1 in 4 formula units, Sr₄Ti₂InTaO₁₂", "note": "As the cell repeats, its added In and Ta atoms form endless sheets of sites under 4 Å apart. Its own record lists a doubt.", "r²SCAN+rVV10": 70.6, "PBEsol": 76.4, "LDA": 77.1}]}, {"quantity": "the gap, in eV", "methods_and_checks": [{"for": ["n = 0"], "about": "DFT in VASP at 0 K, in small ordered cells, from structures that the learned potential PET-MAD proposed. Each functional has its own relaxations, but for the hybrids and any G₀W₀, which are on the r²SCAN+rVV10 structures. Of the checks against measurements that bear on such cells, HSE06 passed 1 and missed none, as the members' records say."}, {"for": ["n = 1 in 8 formula units, Sr₈Ti₆InTaO₂₄", "n = 1 in 4 formula units, Sr₄Ti₂InTaO₁₂"], "about": "DFT in VASP at 0 K, in small ordered cells, from structures that the learned potential PET-MAD proposed. Each functional has its own relaxations, but for the hybrids and any G₀W₀, which are on the r²SCAN+rVV10 structures. Of the checks against measurements that bear on such cells, HSE06 passed 1 and missed none, as the members' records say. A doped cell is one arrangement in one shape of cell, either of which can decide the sign of a change."}], "members": [{"member": "n = 0", "note": "Its own record lists a doubt.", "r²SCAN+rVV10": 2.38, "PBEsol": 2.12, "LDA": 1.98, "HSE06": 3.49, "dielectric-dependent hybrid": 3.42}, {"member": "n = 1 in 8 formula units, Sr₈Ti₆InTaO₂₄", "note": "As the cell repeats, its added Ta and In atoms form endless rows of sites under 4 Å apart. Its own record lists a doubt.", "r²SCAN+rVV10": 2.37, "PBEsol": 2.03, "LDA": 1.92, "HSE06": 3.5, "dielectric-dependent hybrid": 3.6}, {"member": "n = 1 in 4 formula units, Sr₄Ti₂InTaO₁₂", "note": "As the cell repeats, its added In and Ta atoms form endless sheets of sites under 4 Å apart. Its own record lists a doubt.", "r²SCAN+rVV10": 2.79, "PBEsol": 2.51, "LDA": 2.21, "HSE06": 3.93, "dielectric-dependent hybrid": 4.17}], "agreement": {"margin": 0.02, "all methods": {"on_each_member's_sign": {"agree": 3, "disagree": 0}, "on_each_pair's_order": {"agree": 2, "disagree": 1}}, "PBEsol against r²SCAN+rVV10": {"on_each_member's_sign": {"agree": 3, "disagree": 0}, "on_each_pair's_order": {"agree": 2, "disagree": 0, "too_close_to_tell": 1}, "mean_difference": -0.293, "mean_absolute_difference_as_percent_of_the_mean_size": 11.7, "mean_absolute_difference_in_changes_between_members_as_percent_of_their_mean_size": 19.0}, "LDA against r²SCAN+rVV10": {"on_each_member's_sign": {"agree": 3, "disagree": 0}, "on_each_pair's_order": {"agree": 2, "disagree": 0, "too_close_to_tell": 1}, "mean_difference": -0.477, "mean_absolute_difference_as_percent_of_the_mean_size": 19.0, "mean_absolute_difference_in_changes_between_members_as_percent_of_their_mean_size": 42.9}, "HSE06 against r²SCAN+rVV10": {"on_each_member's_sign": {"agree": 3, "disagree": 0}, "on_each_pair's_order": {"agree": 2, "disagree": 0, "too_close_to_tell": 1}, "mean_difference": 1.13, "mean_absolute_difference_as_percent_of_the_mean_size": 44.8, "mean_absolute_difference_in_changes_between_members_as_percent_of_their_mean_size": 7.1}, "dielectric-dependent hybrid against r²SCAN+rVV10": {"on_each_member's_sign": {"agree": 3, "disagree": 0}, "on_each_pair's_order": {"agree": 2, "disagree": 0, "too_close_to_tell": 1}, "mean_difference": 1.22, "mean_absolute_difference_as_percent_of_the_mean_size": 48.4, "mean_absolute_difference_in_changes_between_members_as_percent_of_their_mean_size": 81.0}}}]}